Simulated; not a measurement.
{"formula": "Ti2Co2Pt2ZnAl", "space_group": "P-4m2", "property": "orbital make-up of the electronic states", "method": {"name": "r²SCAN, with Löwdin's projections of the states", "program": "our DFT code", "known_error": "In our tests on 61 crystals, our DFT code and VASP agreed within 0.05 eV on a centre and 1 point on a share nine times in ten, but another choice of orbitals often changes a share by 10 to 60% of itself, and typically moves a centre by 0.1 eV, or by 0.3 for an early metal's d and 0.7 for a metal's p."}, "notes": ["Our DFT code projects the states on free atoms' orbitals, made orthogonal by Löwdin's method, and our own script averages over energy, so counts and shares are approximate.", "A shell's centre is the mean energy of the middle 80% of its filled states, over all its element's atoms, and its marks are the means around their 10% and 90% points. Its count includes its share of the bonds, so a formally empty shell has one too.", "In our tests against measurement (in arXiv:1505.05245 and arXiv:2007.11150), r²SCAN put the d states of Zn and Cd 1.6 to 3.2 eV too high.", "Energies are from the Fermi level, and states are counted down to −12 eV, or −17 for Ti 3d, Zn 3d and Al 3p. A shell may have gaps between its marks, so its centre is a mean and needn't be a level. Weight in a distant band can pull a mark far out, and the centre too.", "Densities of states are of both spins, and are converged to about 5%, except beside narrow peaks and in dips. Those at the Fermi level are averaged over about 0.1 eV, so beside a steep edge they take in its tail.", "The rest of the states lies in shells that aren't named, such as most elements' outer s, or in no orbital, as between the atoms. Most metals' empty p shells aren't projected on, so their neighbours' counts and shares take in part of that weight.", "These states are calculated without spin–orbit coupling, which would split Pt 5d.", "The remaining notes are on the crystal's structure and ground state.", "r²SCAN can give a metal moments that are too large, or that the real one lacks, and can choose the wrong order."], "values": {"filled_shells": {"Ti 3d": {"electrons_per_atom": 3.0, "centre_eV": -2.65, "lower_mark_eV": -5.8, "upper_mark_eV": -0.6}, "Co 3d": {"electrons_per_atom": 7.8, "centre_eV": -2.43, "lower_mark_eV": -4.3, "upper_mark_eV": -1.3}, "Pt 5d": {"electrons_per_atom": 8.9, "centre_eV": -4.57, "lower_mark_eV": -6.2, "upper_mark_eV": -2.7}, "Zn 3d": {"electrons_per_atom": 10.0, "centre_eV": -7.44, "lower_mark_eV": -7.6, "upper_mark_eV": -6.5}, "Al 3p": {"electrons_per_atom": 2.7, "centre_eV": -3.95, "lower_mark_eV": -6.9, "upper_mark_eV": -1.0}}, "states_at_the_fermi_level_per_eV_per_atom": 0.34, "mean_states_per_eV_per_atom_in_ranges_from_the_fermi_level": {"−1.5 to 0 eV": 0.57, "−0.3 to 0 eV": 0.32, "0 to 0.3 eV": 0.35, "0 to 1.5 eV": 0.8}, "shares_at_the_fermi_level_percent": {"Ti 3d": 49, "Co 3d": 19, "Pt 5d": 10, "Al 3p": 7, "the rest": 14}, "states_at_the_fermi_level_per_eV_per_atom_of_its_element": {"Ti 3d": 0.67, "Co 3d": 0.27, "Pt 5d": 0.14, "Zn 3d": 0.007, "Al 3p": 0.2}}, "structure": {"cell": {"a": 4.277, "c": 6.055}, "sites": [["Ti", "1a", 0, 0, 0], ["Ti", "1c", 0.5, 0.5, 0.5], ["Co", "2g", 0, 0.5, 0.2491], ["Pt", "2g", 0, 0.5, 0.7441], ["Zn", "1b", 0.5, 0.5, 0], ["Al", "1d", 0, 0, 0.5]], "relaxed_in": "r²SCAN", "starting_structure": "a calculated one from the Open Quantum Materials Database"}, "ground_state": {"method": "r²SCAN", "program": "our DFT code", "energy_above_hull_meV_per_atom": 0, "magnetic_order": "antiferromagnetic"}, "notes_on_the_results": {"notes": ["Within 1.5 eV of the Fermi level the density of states, per eV and atom and averaged over about 0.1 eV, is highest (1.69) at +1.30 eV. Within 1.5 eV of the Fermi level it is lowest (0.23) at +0.50 eV."]}, "run_times": {"this_property": ["Our DFT code, r²SCAN single point with density of states (8 atoms, 384 k-points, 2,475-point k-mesh for the density of states, spin-polarised): 88 s on 16 vCPUs (AMD EPYC)."]}}